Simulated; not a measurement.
{"series": "Core levels of the products of the adsorption of Hhfac on hydroxylated amorphous oxides", "what_changes": "the oxide", "about": "These values are gathered from the members' own records, and the series may have further members that aren't given here. A pair of members is compared in the methods that have both. The methods disagree on it if two put it in opposite orders, each by more than any stated margin, and it's otherwise too close to tell if one is within that margin. Signs are counted likewise. A percentage is null where the mean size is within the margin. Agreement between methods doesn't show that they're right.", "quantities": [{"quantity": "O 1s binding energy from the clean face's vacuum level, in eV", "methods_and_checks": ["Plane-wave PAW DFT in VASP 6.6.1, as the difference of total energies with and without a core hole, corrected on a surface for the hole's periodic images. Each functional takes the same structure, which r²SCAN+rVV10 in our DFT code relaxed, mostly from a learned potential's proposal. Each element's binding energies are tied to one measured line, so the functionals' agreement on their size shows little, and it's their changes between members that test them. The runs have a frozen core, and on our test molecules r²SCAN's 2p shifts of Al, Si, P and S were on average 6 to 7% larger than all-electron PySCF's, by up to 0.6 eV, and some metals' were off by as large a share or more. A small shift whose initial- and final-state parts nearly cancel can be off by a larger one. A member with unlike atoms of an element gives the sort that its note names. Unless the quantity names an element, that atom can be of another element from one member to the next, as the one that binds comes first. Outside metals each face has its own zero, its vacuum level, so a change of binding energy between faces includes that of their potentials, and spectra wouldn't show it as it stands. Members can differ in their site and coverage, and their own records have the known errors."], "members": [{"member": "amorphous InGaZnO₄ with 6.9 OH per nm²", "note": "1s of O in C5HF6O2, bonded to C, and to Ga of the surface; its sort is unchecked against measurements", "r²SCAN": 537.2, "HSE06": 537.22, "PBEsol": 537.12}, {"member": "amorphous HfO₂ with 6.7 OH per nm²", "note": "1s of O in C5HF6O2, bonded to C, and to Hf of the surface; its sort is unchecked against measurements", "r²SCAN": 536.42, "HSE06": 536.35, "PBEsol": 536.4}], "agreement": {"margin": 0.1, "all methods": {"on_each_member's_sign": {"agree": 2, "disagree": 0}, "on_each_pair's_order": {"agree": 1, "disagree": 0}}, "HSE06 against r²SCAN": {"on_each_member's_sign": {"agree": 2, "disagree": 0}, "on_each_pair's_order": {"agree": 1, "disagree": 0}, "mean_difference": -0.025, "mean_absolute_difference_as_percent_of_the_mean_size": 0.0, "mean_absolute_difference_in_changes_between_members_as_percent_of_their_mean_size": 11.5}, "PBEsol against r²SCAN": {"on_each_member's_sign": {"agree": 2, "disagree": 0}, "on_each_pair's_order": {"agree": 1, "disagree": 0}, "mean_difference": -0.05, "mean_absolute_difference_as_percent_of_the_mean_size": 0.0, "mean_absolute_difference_in_changes_between_members_as_percent_of_their_mean_size": 7.7}}}, {"quantity": "shift from free Hhfac's O bonded to C, in eV", "methods_and_checks": ["Plane-wave PAW DFT in VASP 6.6.1, as the difference of total energies with and without a core hole, corrected on a surface for the hole's periodic images. Each functional takes the same structure, which r²SCAN+rVV10 in our DFT code relaxed, mostly from a learned potential's proposal. Each element's binding energies are tied to one measured line, so the functionals' agreement on their size shows little, and it's their changes between members that test them. The runs have a frozen core, and on our test molecules r²SCAN's 2p shifts of Al, Si, P and S were on average 6 to 7% larger than all-electron PySCF's, by up to 0.6 eV, and some metals' were off by as large a share or more. A small shift whose initial- and final-state parts nearly cancel can be off by a larger one. A member with unlike atoms of an element gives the sort that its note names. Unless the quantity names an element, that atom can be of another element from one member to the next, as the one that binds comes first. Outside metals each face has its own zero, its vacuum level, so a change of binding energy between faces includes that of their potentials, and spectra wouldn't show it as it stands. Members can differ in their site and coverage, and their own records have the known errors."], "members": [{"member": "amorphous InGaZnO₄ with 6.9 OH per nm²", "note": "1s of O in C5HF6O2, bonded to C, and to Ga of the surface; counted from free Hhfac's O bonded to C; its sort is unchecked against measurements", "r²SCAN": -1.7, "HSE06": -1.7, "PBEsol": -1.82}, {"member": "amorphous HfO₂ with 6.7 OH per nm²", "note": "1s of O in C5HF6O2, bonded to C, and to Hf of the surface; counted from free Hhfac's O bonded to C; its sort is unchecked against measurements", "r²SCAN": -2.49, "HSE06": -2.56, "PBEsol": -2.55}], "agreement": {"margin": 0.1, "all methods": {"on_each_member's_sign": {"agree": 2, "disagree": 0}, "on_each_pair's_order": {"agree": 1, "disagree": 0}}, "HSE06 against r²SCAN": {"on_each_member's_sign": {"agree": 2, "disagree": 0}, "on_each_pair's_order": {"agree": 1, "disagree": 0}, "mean_difference": -0.035, "mean_absolute_difference_as_percent_of_the_mean_size": 1.7, "mean_absolute_difference_in_changes_between_members_as_percent_of_their_mean_size": 8.9}, "PBEsol against r²SCAN": {"on_each_member's_sign": {"agree": 2, "disagree": 0}, "on_each_pair's_order": {"agree": 1, "disagree": 0}, "mean_difference": -0.09, "mean_absolute_difference_as_percent_of_the_mean_size": 4.3, "mean_absolute_difference_in_changes_between_members_as_percent_of_their_mean_size": 7.6}}}, {"quantity": "F 1s binding energy from the clean face's vacuum level, in eV", "methods_and_checks": ["Plane-wave PAW DFT in VASP 6.6.1, as the difference of total energies with and without a core hole, corrected on a surface for the hole's periodic images. Each functional takes the same structure, which r²SCAN+rVV10 in our DFT code relaxed, mostly from a learned potential's proposal. Each element's binding energies are tied to one measured line, so the functionals' agreement on their size shows little, and it's their changes between members that test them. The runs have a frozen core, and on our test molecules r²SCAN's 2p shifts of Al, Si, P and S were on average 6 to 7% larger than all-electron PySCF's, by up to 0.6 eV, and some metals' were off by as large a share or more. A small shift whose initial- and final-state parts nearly cancel can be off by a larger one. A member with unlike atoms of an element gives the sort that its note names. Unless the quantity names an element, that atom can be of another element from one member to the next, as the one that binds comes first. Outside metals each face has its own zero, its vacuum level, so a change of binding energy between faces includes that of their potentials, and spectra wouldn't show it as it stands. Members can differ in their site and coverage, and their own records have the known errors."], "members": [{"member": "amorphous InGaZnO₄ with 6.9 OH per nm²", "note": "1s of F in C5HF6O2, bonded to C; its sort is unchecked against measurements", "r²SCAN": 693.47, "HSE06": 693.57, "PBEsol": 693.35}, {"member": "amorphous HfO₂ with 6.7 OH per nm²", "note": "1s of F in C5HF6O2, bonded to C; its sort is unchecked against measurements", "r²SCAN": 692.73, "HSE06": 692.81, "PBEsol": 692.64}], "agreement": {"margin": 0.1, "all methods": {"on_each_member's_sign": {"agree": 2, "disagree": 0}, "on_each_pair's_order": {"agree": 1, "disagree": 0}}, "HSE06 against r²SCAN": {"on_each_member's_sign": {"agree": 2, "disagree": 0}, "on_each_pair's_order": {"agree": 1, "disagree": 0}, "mean_difference": 0.09, "mean_absolute_difference_as_percent_of_the_mean_size": 0.0, "mean_absolute_difference_in_changes_between_members_as_percent_of_their_mean_size": 2.7}, "PBEsol against r²SCAN": {"on_each_member's_sign": {"agree": 2, "disagree": 0}, "on_each_pair's_order": {"agree": 1, "disagree": 0}, "mean_difference": -0.105, "mean_absolute_difference_as_percent_of_the_mean_size": 0.0, "mean_absolute_difference_in_changes_between_members_as_percent_of_their_mean_size": 4.1}}}, {"quantity": "shift from free Hhfac's F bonded to C, in eV", "methods_and_checks": ["Plane-wave PAW DFT in VASP 6.6.1, as the difference of total energies with and without a core hole, corrected on a surface for the hole's periodic images. Each functional takes the same structure, which r²SCAN+rVV10 in our DFT code relaxed, mostly from a learned potential's proposal. Each element's binding energies are tied to one measured line, so the functionals' agreement on their size shows little, and it's their changes between members that test them. The runs have a frozen core, and on our test molecules r²SCAN's 2p shifts of Al, Si, P and S were on average 6 to 7% larger than all-electron PySCF's, by up to 0.6 eV, and some metals' were off by as large a share or more. A small shift whose initial- and final-state parts nearly cancel can be off by a larger one. A member with unlike atoms of an element gives the sort that its note names. Unless the quantity names an element, that atom can be of another element from one member to the next, as the one that binds comes first. Outside metals each face has its own zero, its vacuum level, so a change of binding energy between faces includes that of their potentials, and spectra wouldn't show it as it stands. Members can differ in their site and coverage, and their own records have the known errors."], "members": [{"member": "amorphous InGaZnO₄ with 6.9 OH per nm²", "note": "1s of F in C5HF6O2, bonded to C; counted from free Hhfac's F bonded to C (the mean of 6 such atoms, at 694.49 eV in r²SCAN, which lie from 694.41 to 694.63); its sort is unchecked against measurements", "r²SCAN": -1.01, "HSE06": -0.96, "PBEsol": -1.09}, {"member": "amorphous HfO₂ with 6.7 OH per nm²", "note": "1s of F in C5HF6O2, bonded to C; counted from free Hhfac's F bonded to C (the mean of 6 such atoms, at 694.49 eV in r²SCAN, which lie from 694.41 to 694.63); its sort is unchecked against measurements", "r²SCAN": -1.76, "HSE06": -1.72, "PBEsol": -1.81}], "agreement": {"margin": 0.1, "all methods": {"on_each_member's_sign": {"agree": 2, "disagree": 0}, "on_each_pair's_order": {"agree": 1, "disagree": 0}}, "HSE06 against r²SCAN": {"on_each_member's_sign": {"agree": 2, "disagree": 0}, "on_each_pair's_order": {"agree": 1, "disagree": 0}, "mean_difference": 0.045, "mean_absolute_difference_as_percent_of_the_mean_size": 3.2, "mean_absolute_difference_in_changes_between_members_as_percent_of_their_mean_size": 1.3}, "PBEsol against r²SCAN": {"on_each_member's_sign": {"agree": 2, "disagree": 0}, "on_each_pair's_order": {"agree": 1, "disagree": 0}, "mean_difference": -0.065, "mean_absolute_difference_as_percent_of_the_mean_size": 4.7, "mean_absolute_difference_in_changes_between_members_as_percent_of_their_mean_size": 4.0}}}, {"quantity": "C 1s binding energy from the clean face's vacuum level, in eV", "methods_and_checks": ["Plane-wave PAW DFT in VASP 6.6.1, as the difference of total energies with and without a core hole, corrected on a surface for the hole's periodic images. Each functional takes the same structure, which r²SCAN+rVV10 in our DFT code relaxed, mostly from a learned potential's proposal. Each element's binding energies are tied to one measured line, so the functionals' agreement on their size shows little, and it's their changes between members that test them. The runs have a frozen core, and on our test molecules r²SCAN's 2p shifts of Al, Si, P and S were on average 6 to 7% larger than all-electron PySCF's, by up to 0.6 eV, and some metals' were off by as large a share or more. A small shift whose initial- and final-state parts nearly cancel can be off by a larger one. A member with unlike atoms of an element gives the sort that its note names. Unless the quantity names an element, that atom can be of another element from one member to the next, as the one that binds comes first. Outside metals each face has its own zero, its vacuum level, so a change of binding energy between faces includes that of their potentials, and spectra wouldn't show it as it stands. Members can differ in their site and coverage, and their own records have the known errors."], "members": [{"member": "amorphous InGaZnO₄ with 6.9 OH per nm²", "note": "1s of C in C5HF6O2, bonded to O and 2 C; its own record has a doubt; its sort is unchecked against measurements. Its energy was slow to settle, probably as electrons drifted into a level that the hole pulls down, so every functional's value may include some or all of that transfer. Its values, but for PBEsol's, are from a second start, which stops sooner, with less transfer of electrons, and where a transfer is real the first may be the better.", "HSE06": 292.85, "PBEsol": 292.37}, {"member": "amorphous HfO₂ with 6.7 OH per nm²", "note": "1s of C in C5HF6O2, bonded to O and 2 C; its own record has a doubt; its sort is unchecked against measurements. Its energy was slow to settle, probably as electrons drifted into a level that the hole pulls down, so every functional's value may include some or all of that transfer.", "r²SCAN": 292.01, "HSE06": 292.26, "PBEsol": 291.87}]}, {"quantity": "shift from free Hhfac's C bonded to O and 2 C, in eV", "methods_and_checks": ["Plane-wave PAW DFT in VASP 6.6.1, as the difference of total energies with and without a core hole, corrected on a surface for the hole's periodic images. Each functional takes the same structure, which r²SCAN+rVV10 in our DFT code relaxed, mostly from a learned potential's proposal. Each element's binding energies are tied to one measured line, so the functionals' agreement on their size shows little, and it's their changes between members that test them. The runs have a frozen core, and on our test molecules r²SCAN's 2p shifts of Al, Si, P and S were on average 6 to 7% larger than all-electron PySCF's, by up to 0.6 eV, and some metals' were off by as large a share or more. A small shift whose initial- and final-state parts nearly cancel can be off by a larger one. A member with unlike atoms of an element gives the sort that its note names. Unless the quantity names an element, that atom can be of another element from one member to the next, as the one that binds comes first. Outside metals each face has its own zero, its vacuum level, so a change of binding energy between faces includes that of their potentials, and spectra wouldn't show it as it stands. Members can differ in their site and coverage, and their own records have the known errors."], "members": [{"member": "amorphous InGaZnO₄ with 6.9 OH per nm²", "note": "1s of C in C5HF6O2, bonded to O and 2 C; counted from free Hhfac's C bonded to O and 2 C (the mean of 2 such atoms, at 294.40 eV in r²SCAN, which lie from 294.33 to 294.47); its own record has a doubt; its sort is unchecked against measurements. Its energy was slow to settle, probably as electrons drifted into a level that the hole pulls down, so every functional's value may include some or all of that transfer. Its values, but for PBEsol's, are from a second start, which stops sooner, with less transfer of electrons, and where a transfer is real the first may be the better.", "HSE06": -1.76, "PBEsol": -1.94}, {"member": "amorphous HfO₂ with 6.7 OH per nm²", "note": "1s of C in C5HF6O2, bonded to O and 2 C; counted from free Hhfac's C bonded to O and 2 C (the mean of 2 such atoms, at 294.40 eV in r²SCAN, which lie from 294.33 to 294.47); its own record has a doubt; its sort is unchecked against measurements. Its energy was slow to settle, probably as electrons drifted into a level that the hole pulls down, so every functional's value may include some or all of that transfer.", "r²SCAN": -2.39, "HSE06": -2.35, "PBEsol": -2.44}]}, {"quantity": "shift from free Hhfac's C bonded to 3 F and C, in eV", "methods_and_checks": ["Plane-wave PAW DFT in VASP 6.6.1, as the difference of total energies with and without a core hole, corrected on a surface for the hole's periodic images. Each functional takes the same structure, which r²SCAN+rVV10 in our DFT code relaxed, mostly from a learned potential's proposal. Each element's binding energies are tied to one measured line, so the functionals' agreement on their size shows little, and it's their changes between members that test them. The runs have a frozen core, and on our test molecules r²SCAN's 2p shifts of Al, Si, P and S were on average 6 to 7% larger than all-electron PySCF's, by up to 0.6 eV, and some metals' were off by as large a share or more. A small shift whose initial- and final-state parts nearly cancel can be off by a larger one. A member with unlike atoms of an element gives the sort that its note names. Unless the quantity names an element, that atom can be of another element from one member to the next, as the one that binds comes first. Outside metals each face has its own zero, its vacuum level, so a change of binding energy between faces includes that of their potentials, and spectra wouldn't show it as it stands. Members can differ in their site and coverage, and their own records have the known errors."], "members": [{"member": "amorphous InGaZnO₄ with 6.9 OH per nm²", "note": "1s of C in C5HF6O2, bonded to 3 F and C; counted from free Hhfac's C bonded to 3 F and C (the mean of 2 such atoms, at 298.93 eV in r²SCAN, which lie from 298.76 to 299.11); its own record has a doubt; its sort is unchecked against measurements. Its energy was slow to settle, probably as electrons drifted into a level that the hole pulls down, so every functional's value may include some or all of that transfer.", "HSE06": -1.31, "PBEsol": -1.46}, {"member": "amorphous HfO₂ with 6.7 OH per nm²", "note": "1s of C in C5HF6O2, bonded to 3 F and C; counted from free Hhfac's C bonded to 3 F and C (the mean of 2 such atoms, at 298.93 eV in r²SCAN, which lie from 298.76 to 299.11); its sort is unchecked against measurements", "r²SCAN": -2.05, "HSE06": -2.0, "PBEsol": -2.09}]}, {"quantity": "shift from free Hhfac's C bonded to H and 2 C, in eV", "methods_and_checks": ["Plane-wave PAW DFT in VASP 6.6.1, as the difference of total energies with and without a core hole, corrected on a surface for the hole's periodic images. Each functional takes the same structure, which r²SCAN+rVV10 in our DFT code relaxed, mostly from a learned potential's proposal. Each element's binding energies are tied to one measured line, so the functionals' agreement on their size shows little, and it's their changes between members that test them. The runs have a frozen core, and on our test molecules r²SCAN's 2p shifts of Al, Si, P and S were on average 6 to 7% larger than all-electron PySCF's, by up to 0.6 eV, and some metals' were off by as large a share or more. A small shift whose initial- and final-state parts nearly cancel can be off by a larger one. A member with unlike atoms of an element gives the sort that its note names. Unless the quantity names an element, that atom can be of another element from one member to the next, as the one that binds comes first. Outside metals each face has its own zero, its vacuum level, so a change of binding energy between faces includes that of their potentials, and spectra wouldn't show it as it stands. Members can differ in their site and coverage, and their own records have the known errors."], "members": [{"member": "amorphous InGaZnO₄ with 6.9 OH per nm²", "note": "1s of C in C5HF6O2, bonded to H and 2 C; counted from free Hhfac's C bonded to H and 2 C; its own record has a doubt; its sort is unchecked against measurements. Its energy was slow to settle, probably as electrons drifted into a level that the hole pulls down, so every functional's value may include some or all of that transfer.", "r²SCAN": -1.67, "HSE06": -1.62, "PBEsol": -1.77}, {"member": "amorphous HfO₂ with 6.7 OH per nm²", "note": "1s of C in C5HF6O2, bonded to H and 2 C; counted from free Hhfac's C bonded to H and 2 C; its sort is unchecked against measurements", "r²SCAN": -2.43, "HSE06": -2.44, "PBEsol": -2.48}], "agreement": {"margin": 0.1, "all methods": {"on_each_member's_sign": {"agree": 2, "disagree": 0}, "on_each_pair's_order": {"agree": 1, "disagree": 0}}, "HSE06 against r²SCAN": {"on_each_member's_sign": {"agree": 2, "disagree": 0}, "on_each_pair's_order": {"agree": 1, "disagree": 0}, "mean_difference": 0.02, "mean_absolute_difference_as_percent_of_the_mean_size": 1.5, "mean_absolute_difference_in_changes_between_members_as_percent_of_their_mean_size": 7.9}, "PBEsol against r²SCAN": {"on_each_member's_sign": {"agree": 2, "disagree": 0}, "on_each_pair's_order": {"agree": 1, "disagree": 0}, "mean_difference": -0.075, "mean_absolute_difference_as_percent_of_the_mean_size": 3.7, "mean_absolute_difference_in_changes_between_members_as_percent_of_their_mean_size": 6.6}}}, {"quantity": "shift from the substrate's own line, of a surface atom that the species has changed, in eV", "methods_and_checks": ["Plane-wave PAW DFT in VASP 6.6.1, as the difference of total energies with and without a core hole, corrected on a surface for the hole's periodic images. Each functional takes the same structure, which r²SCAN+rVV10 in our DFT code relaxed, mostly from a learned potential's proposal. Each element's binding energies are tied to one measured line, so the functionals' agreement on their size shows little, and it's their changes between members that test them. The runs have a frozen core, and on our test molecules r²SCAN's 2p shifts of Al, Si, P and S were on average 6 to 7% larger than all-electron PySCF's, by up to 0.6 eV, and some metals' were off by as large a share or more. A small shift whose initial- and final-state parts nearly cancel can be off by a larger one. A member with unlike atoms of an element gives the sort that its note names. Unless the quantity names an element, that atom can be of another element from one member to the next, as the one that binds comes first. Outside metals each face has its own zero, its vacuum level, so a change of binding energy between faces includes that of their potentials, and spectra wouldn't show it as it stands. Members can differ in their site and coverage, and their own records have the known errors."], "members": [{"member": "amorphous InGaZnO₄ with 6.9 OH per nm²", "note": "2p3/2 of surface Ga bonded to 3 O, and to O of the species; its sort is unchecked against measurements", "r²SCAN": 0.93, "HSE06": 0.95, "PBEsol": 0.88}, {"member": "amorphous HfO₂ with 6.7 OH per nm²", "note": "4f7/2 of surface Hf bonded to 6 O, and to O of the species; its sort is unchecked against measurements", "r²SCAN": 0.65, "HSE06": 0.69, "PBEsol": 0.59}], "agreement": {"margin": 0.1, "all methods": {"on_each_member's_sign": {"agree": 2, "disagree": 0}, "on_each_pair's_order": {"agree": 1, "disagree": 0}}, "HSE06 against r²SCAN": {"on_each_member's_sign": {"agree": 2, "disagree": 0}, "on_each_pair's_order": {"agree": 1, "disagree": 0}, "mean_difference": 0.03, "mean_absolute_difference_as_percent_of_the_mean_size": 3.8, "mean_absolute_difference_in_changes_between_members_as_percent_of_their_mean_size": 7.1}, "PBEsol against r²SCAN": {"on_each_member's_sign": {"agree": 2, "disagree": 0}, "on_each_pair's_order": {"agree": 1, "disagree": 0}, "mean_difference": -0.055, "mean_absolute_difference_as_percent_of_the_mean_size": 7.0, "mean_absolute_difference_in_changes_between_members_as_percent_of_their_mean_size": 3.6}}}]}